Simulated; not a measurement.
{"formula": "Ce3In", "space_group": "Pm-3m", "property": "optical response and colour of a metal", "method": {"name": "r²SCAN", "program": "dft", "known_error": "In our tests on 21 metals, its reflectance near 633 nm missed the measured one by 4 percentage points in the median, but by 19 to 28 in copper, TiN and AuAl₂, and in an earlier test by 38 in VN."}, "notes": ["The spectrum is that of independent particles, without local fields or spin–orbit coupling. The free electrons' damping isn't calculated, but taken as 0.1 eV. The transitions between bands are smeared by 0.1 eV, and their lifetimes, which would smooth peaks and dips, are left out.", "A reflectance is a flat surface's at normal incidence, and the colour is that of its mirror reflection in daylight. They and ε are means over polarisations. The film is free-standing and has that mean ε, and the sunlight is AM1.5G. The sphere is far smaller than the wavelength, and a value for a range is a mean over photon energy.", "These are the figures of the magnetic order that is given, and can change much with that order. The plasma energy and colour can be far off if the moments are false. Correlation, which makes the electrons of a narrow f band heavier, is left out, so the real plasma energies are probably lower. r²SCAN misplaces the f levels of Ce, so the transitions from or to them are unreliable.", "The lowest plasmon is taken as the first energy at which ε₁ rises through zero with an ε₂ under 2, or under 5 if that zero is sharp. The strongest peak of energy loss can lie far higher. Over 8 eV ε₁ often grazes zero, so the plasmon can be many eV wide, and another zero could have counted. Its energy hasn't been tested against measurement.", "The remaining notes are on the crystal's structure and ground state.", "r²SCAN leaves the 4f electron of trivalent Ce at the Fermi level, which can make an insulator a metal. A partly filled 4f shell has several states in r²SCAN, and a calculation can end in one that is up to 0.1 eV per atom above the lowest.", "r²SCAN can give a metal moments that are too large, or that the real one lacks, and can choose the wrong order."], "structure": {"cell": {"a": 4.897}, "sites": [["Ce", "3c", 0, 0.5, 0.5], ["In", "1a", 0, 0, 0]], "relaxed_in": "r²SCAN", "starting_structure": "a calculated one from the Materials Project"}, "values": {"unscreened_plasma_energy_of_free_electrons_eV": 1.93, "lowest_plasmon_eV": 10.33, "interband_onset_eV": null, "reflectance_percent": {"450 nm": 56, "550 nm": 61, "633 nm": 66, "650 nm": 65}, "permittivity_at_633_nm": {"ε1": -9.7, "ε2": 26}, "interband_ε2": {"0.5 eV": 65, "0.75 eV": 60, "1 eV": 64, "1.25 eV": 45, "1.5 eV": 33, "2 eV": 25, "3 eV": 12, "5 eV": 7.0}, "plasmonic_quality_−ε1/ε2_at_633_nm": 0.37, "colour_CIELAB": {"L*": 83, "a*": 1, "b*": 5, "C*": 5}, "sunlight_absorbed_by_an_opaque_piece_percent": 37, "daylight_through_a_10_nm_film_percent": 22, "absorption_of_a_small_sphere_in_water_um2_per_um3": {"400 to 700 nm": 17, "700 to 1350 nm": 3.8}, "mean_interband_ε2_from_800_to_2500_nm": 53}, "ground_state": {"method": "r²SCAN", "program": "dft", "energy_above_hull_meV_per_atom": 0, "magnetic_order": "ferromagnetic"}, "notes_on_the_results": {"notes": ["The mean ε₁ first rises through zero at 0.18 eV, but with an ε₂ of 131 that is too damped to count as a plasmon. The lowest zero that is sharp, or has little loss, is the plasmon at 10.33 eV.", "The mean ε₂ of the transitions between bands is already over 1 at 0.3 eV, the lowest energy that is looked at, so no onset is given. A clear window, in which it stays under 1 just above the plasmon, is looked for only where the plasmon lies under 5 eV.", "The absorption of a small sphere of it in water has no strong, clear peak between 0.5 and 5 eV, but rises to 75 μm² per μm³ by 5 eV. The sphere's plasmon needs ε₁ near −3.5 and a small ε₂."]}, "run_times": {"this_property": ["r²SCAN single point with independent-particle optics (4 atoms, 2,048 k-points, 69 empty bands, spin-polarised): 8.7 min on 4 vCPUs (AMD EPYC)."]}}